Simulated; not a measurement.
{"formula": "Co2RuGa3", "space_group": "P4/mmm", "property": "orbital make-up of the electronic states", "method": {"name": "r²SCAN, with Löwdin's projections of the states", "program": "our DFT code", "known_error": "In our tests on 61 crystals, our DFT code and VASP agreed within 0.05 eV on a centre and 1 point on a share nine times in ten, but another choice of orbitals often changes a share by 10 to 60% of itself, and typically moves a centre by 0.1 eV, or by 0.3 for an early metal's d and 0.7 for a metal's p."}, "notes": ["Our DFT code projects the states on free atoms' orbitals, made orthogonal by Löwdin's method, and our own script averages over energy, so counts and shares are approximate.", "A shell's centre is the mean energy of the middle 80% of its filled states, over all its element's atoms, and its marks are the means around their 10% and 90% points. Its count includes its share of the bonds, so a formally empty shell has one too.", "Energies are from the Fermi level, and states are counted down to −12 eV, or −17 for Ga 4s and Ga 4p. A shell may have gaps between its marks, so its centre is a mean and needn't be a level. Weight in a distant band can pull a mark far out, and the centre too.", "Densities of states are of both spins, and are converged to about 5%, except beside narrow peaks and in dips. Those at the Fermi level are averaged over about 0.1 eV, so beside a steep edge they take in its tail.", "The rest of the states lies in shells that aren't named, such as most elements' outer s, or in no orbital, as between the atoms. Most metals' empty p shells aren't projected on, so their neighbours' counts and shares take in part of that weight.", "The remaining notes are on the crystal's structure and ground state.", "r²SCAN puts the magnetic metals Cr, Fe and Co too low in energy beside many of their compounds, so one that has been made can seem unstable, most of all where that element is among its competing phases.", "r²SCAN can give a metal moments that are too large, or that the real one lacks, and can choose the wrong order."], "caution": "The crystal's structure or ground state is in some doubt; see the notes after the results.", "structure": {"cell": {"a": 2.935, "c": 8.608}, "sites": [["Co", "2g", 0, 0, 0.3404], ["Ru", "1a", 0, 0, 0], ["Ga", "1d", 0.5, 0.5, 0.5], ["Ga", "2h", 0.5, 0.5, 0.1749]], "relaxed_in": "r²SCAN", "starting_structure": "a calculated one from the Alexandria database"}, "values": {"filled_shells": {"Co 3d": {"electrons_per_atom": 8.0, "centre_eV": -1.82, "lower_mark_eV": -3.8, "upper_mark_eV": -0.7}, "Ru 4d": {"electrons_per_atom": 7.5, "centre_eV": -2.23, "lower_mark_eV": -5.3, "upper_mark_eV": -0.5}, "Ga 4s": {"electrons_per_atom": 1.0, "centre_eV": -7.7, "lower_mark_eV": -10.5, "upper_mark_eV": -4.5}, "Ga 4p": {"electrons_per_atom": 2.2, "centre_eV": -4.43, "lower_mark_eV": -8.9, "upper_mark_eV": -1.4}}, "states_at_the_fermi_level_per_eV_per_atom": 0.3, "mean_states_per_eV_per_atom_in_ranges_from_the_fermi_level": {"−1.5 to 0 eV": 1.24, "−0.3 to 0 eV": 0.45, "0 to 0.3 eV": 0.28, "0 to 1.5 eV": 0.41}, "shares_at_the_fermi_level_percent": {"Ru 4d": 41, "Co 3d": 39, "Ga 4p": 14, "Ga 4s": 1, "the rest": 6}, "states_at_the_fermi_level_per_eV_per_atom_of_its_element": {"Co 3d": 0.35, "Ru 4d": 0.72, "Ga 4s": 0.007, "Ga 4p": 0.081}}, "ground_state": {"method": "r²SCAN", "program": "our DFT code", "energy_above_hull_meV_per_atom": 51, "magnetic_order": "antiferromagnetic"}, "notes_on_the_results": {"notes": ["Within 1.5 eV of the Fermi level the density of states, per eV and atom and averaged over about 0.1 eV, is highest (1.87) at −1.30 eV. It stays above half of that from −2.18 to −0.43 eV, which reaches beyond those 1.5 eV. Within 1.5 eV of the Fermi level it is lowest (0.28) at +0.15 eV.", "The remaining notes are on the crystal's structure and ground state.", "In its magnetic order, a distortion strains the crystal by up to 1.2%, which is averaged out in the structure that is given."]}, "run_times": {"this_property": ["Our DFT code, r²SCAN single point with density of states (12 atoms, 288 k-points, 2,112-point k-mesh for the density of states, spin-polarised): 1.9 min on 16 vCPUs (AMD EPYC)."]}}